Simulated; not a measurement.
{"formula": "V4FeRu", "space_group": "P4/mmm", "property": "plasma frequency and Fermi velocity", "method": {"name": "r²SCAN", "program": "The DFT code and BoltzTraP2 26.3.1", "known_error": "In our tests on 28 metals, its plasma frequencies missed the measured ones by 13% in the median and were mostly too high, most of all in the magnets Fe and FeSn, at 1.7 and 2.6 times the measured."}, "notes": ["BoltzTraP2 interpolated the bands from 576 irreducible k-points. The sums over the Fermi surface are at 300 K, without spin–orbit coupling. The plasma frequency is Drude's, unscreened. All electrons are taken to have one mean free path λ, which isn't calculated. Correlations that make electrons heavier are left out.", "These are the figures of the magnetic order that is given, and can change much with that order.", "The remaining notes are on the crystal's structure and ground state.", "r²SCAN puts the magnetic metals Cr, Fe and Co too low in energy beside many of their compounds, so one that has been made can seem unstable, most of all where that element is among its competing phases.", "r²SCAN can give a metal moments that are too large, or that the real one lacks, and can choose the wrong order."], "caution": "The crystal's structure or ground state is in some doubt; see the notes after the results.", "structure": {"cell": {"a": 2.96, "c": 8.917}, "sites": [["V", "2g", 0, 0, 0.3292], ["V", "2h", 0.5, 0.5, 0.162], ["Fe", "1a", 0, 0, 0], ["Ru", "1d", 0.5, 0.5, 0.5]], "relaxed_in": "r²SCAN", "starting_structure": "a calculated one from the Alexandria database"}, "values": {"plasma_frequency_eV": 4.17, "rms_fermi_velocity_1e5_m_per_s": 3.4, "resistivity_times_mean_free_path_1e-16_ohm_m2": 11.0, "lowest_plasma_frequency_eV": 3.55, "highest_plasma_frequency_eV": 4.44, "resistivity_times_mean_free_path_along_best_axis_1e-16_ohm_m2": 9.65, "resistivity_times_mean_free_path_along_worst_axis_1e-16_ohm_m2": 15.1, "spin_polarisation_of_current_percent": 5}, "ground_state": {"method": "r²SCAN", "program": "dft", "energy_above_hull_meV_per_atom": 36, "magnetic_order": "ferrimagnetic", "kind_of_order_is_decided_in_this_method": false}, "notes_on_the_results": {"notes": ["The plasma frequency is 4.44 eV in the ab plane and 3.55 along c, with a root mean square of 4.17.", "The resistivity times λ is 9.65 × 10⁻¹⁶ Ω m² in the ab plane and 15.1 along c, with a harmonic mean of 11.0.", "The mean plasma frequency is 3.02 eV for the majority spin and 2.87 eV for the minority spin, which add in squares. In these sums the two spins have 0.41 and 0.34 states per eV and atom, with root-mean-square velocities of 3.32 and 3.49 × 10⁵ m/s. With one relaxation time, the current's spin polarisation is 5%, in favour of the majority spin.", "The remaining notes are on the crystal's structure and ground state.", "The magnetic order is undecided, since the lowest states are too close to rank with confidence."]}, "run_times": {"this_property": ["r²SCAN single point with band energies (6 atoms, 1,152 k-points, bands at 105 k-points, spin-polarised): 27 s on 4 vCPUs (AMD EPYC).", "r²SCAN single point with band energies, 4 runs (6 atoms, 1,152 k-points, spin-polarised): from 13 s (bands at 234 k-points) to 21 s (bands at 576 k-points) on 16 vCPUs (AMD EPYC), summing to 65 s.", "BoltzTraP2, band interpolation and Boltzmann transport, 3 runs (6 atoms): from 8 s (12 bands, 105 irreducible k-points) to 11 s (13 bands, 576 irreducible k-points) on 4 vCPUs (Intel Xeon), summing to 27 s.", "Together these used 21 vCPU-minutes."]}}